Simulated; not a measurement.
{"formula": "SrCaPdAg", "space_group": "Amm2", "property": "electric field gradients and quadrupole couplings", "method": {"name": "r²SCAN", "program": "our DFT code", "known_error": "In our tests on 74 crystals, 83 quadrupole couplings of various elements lay typically 10% from the measured ones, and within 25% four times in five, though small ones can be far off."}, "notes": ["The gradients are for atoms at rest. Vzz is the tensor's principal value of largest size. A coupling is the size of eQVzz/h, for the isotope's tabulated quadrupole moment Q (Stone, IAEA, INDC(NDS)-0833, 2021).", "The gradient at Pd is what is left of large parts that cancel. In our repeats of gradients over 0.3 × 10²¹ V/m² that passed our other checks, our DFT code's and VASP's sizes differed by over a quarter at 3 of 36 sites of Pd and 12 of 55 of Pt."], "caution": "Some of these results are doubtful; see the notes after them.", "structure": {"cell": {"a": 4.558, "b": 4.198, "c": 11.329}, "sites": [["Sr", "2a", 0, 0, 0], ["Ca", "2b", 0.5, 0, 0.2811], ["Pd", "2a", 0, 0, 0.72], ["Ag", "2b", 0.5, 0, 0.5769]], "relaxed_in": "r²SCAN", "starting_structure": "a calculated one from the Alexandria database"}, "values": {"sites": {"Sr": {"Vzz_1e21_V_per_m2": 0.98, "asymmetry": 0.7, "isotope": "87Sr", "quadrupole_coupling_size_MHz": 7.22, "highest_NQR_line_MHz": 1.15}, "Ca": {"Vzz_1e21_V_per_m2": 0.97, "asymmetry": 0.78, "Vzz_axis": "along c (towards a neighbouring Ag)", "isotope": "43Ca", "quadrupole_coupling_size_MHz": 0.955, "highest_NQR_line_MHz": 0.191}, "Pd": {"Vzz_1e21_V_per_m2": -4.07, "asymmetry": 0.19, "isotope": "105Pd", "quadrupole_coupling_size_MHz": 64.9, "highest_NQR_line_MHz": 19.3}, "Ag": {"Vzz_1e21_V_per_m2": 8.35, "asymmetry": 0.04}}}, "ground_state": {"method": "r²SCAN", "program": "our DFT code", "energy_above_hull_meV_per_atom": 22, "magnetic_order": "none"}, "notes_on_the_results": {"notes": ["At Sr, Pd and Ag, a coarser mesh of k-points may change the gradient by up to a quarter, or by 0.04 × 10²¹ V/m² where it is small."]}, "run_times": {"this_property": ["Our DFT code, r²SCAN single point with electric field gradients, 2 runs (4 atoms): 21 s (3,900 k-points) and 45 s (9,438 k-points) on 16 vCPUs (AMD EPYC)."]}}